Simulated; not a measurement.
{"formula": "VP3O9", "space_group": "Cc", "property": "refractive index and optical absorption", "method": {"name": "r²SCAN+U by independent particles, moved to HSE06's gap, without excitons, local fields, phonons or spin–orbit coupling", "program": "dft", "known_error": "We have no test on magnets, and in our tests on 54 other crystals with direct gaps over 1.2 eV, it missed the refractive index measured below the gap by 3% on average."}, "notes": ["In a magnet one shift for all transitions is crude, and those within an ion's own shell, which colour many such crystals, are missing.", "The onsets share the error of HSE06's gap. In our tests on seven magnetic oxides of Ti or V, HSE06's gap was 0.9 to 2.2 eV wider than the measured one.", "Coordinates of k are in the reciprocal axes of the conventional cell.", "The remaining notes are on the crystal's structure and ground state.", "A crystal with this formula and space group has been made, but this one began from another, predicted structure, and needn't have the same arrangement of atoms.", "In our tests on oxides, the gap in r²SCAN with a U missed measured ones by 0.5 eV on average, and was about as often too wide as too narrow.", "r²SCAN+U can choose the wrong magnetic order, or give one to a crystal that really has none."], "caution": "The crystal's structure or ground state is in some doubt; see the notes after the results.", "values": {"refractive_index_at_long_wavelengths": 1.63, "electronic_permittivity": 2.67, "refractive_index_at_589_nm": 1.65, "refractive_index_at_589_nm_by_polarisation": {"along b": 1.64, "along c": 1.66, "perpendicular to the bc plane": 1.66}, "birefringence_at_long_wavelengths": 0.019, "birefringence_at_589_nm": 0.021, "abbe_number": 51, "onset_of_direct_absorption_at_1_per_μm_eV": 3.49, "onset_above_band_gap_eV": 0.08, "onset_of_direct_absorption_at_10_per_μm_eV": 5.73, "direct_absorption_at_589_nm_per_μm": 0, "efficiency_of_an_ideal_solar_cell_0.5_μm_thick_by_direct_absorption_percent": 1.0}, "structure": {"cell": {"a": 13.231, "b": 6.462, "c": 9.469, "beta": 126.93}, "sites": [["V", "4a", 0, 0.238, 0], ["P", "4a", 0.1379, 0.102, 0.824], ["P", "4a", 0.2428, 0.4446, 0.7348], ["P", "4a", 0.3607, 0.0849, 0.6757], ["O", "4a", 0.0298, 0.1172, 0.8333], ["O", "4a", 0.1221, 0.0411, 0.1887], ["O", "4a", 0.1528, 0.4101, 0.0911], ["O", "4a", 0.1664, 0.3259, 0.7893], ["O", "4a", 0.2665, 0.0565, 0.0107], ["O", "4a", 0.2736, 0.2766, 0.6431], ["O", "4a", 0.3594, 0.4699, 0.399], ["O", "4a", 0.3957, 0.029, 0.3367], ["O", "4a", 0.4645, 0.1536, 0.6678]], "relaxed_in": "r²SCAN+U (U = 1 eV on V)", "starting_structure": "a calculated one from the Open Quantum Materials Database"}, "ground_state": {"method": "r²SCAN+U", "program": "dft", "energy_above_hull_meV_per_atom": 7, "magnetic_order": "ferromagnetic", "kind_of_order_is_decided_in_this_method": false}, "notes_on_the_results": {"notes": ["Every transition is moved up by 1.71 eV, which makes the least direct gap 3.43 eV, as in HSE06. That is also its band gap, to within 0.02 eV.", "The transition across r²SCAN+U's least direct gap, at the zone-boundary point k = (1, 0, 0), is forbidden or nearly so: its Kane energy 2|p|²/m is under 0.01 eV. No transition at that point up to 3.0 eV higher has a mean Kane energy of 1 eV.", "The polarisations' onsets lie close together: their spread, from where one reaches 1 per μm to where all do, is 0.03 eV.", "Up to 10 eV, the mean ε₂, smoothed by 0.1 eV, has peaks of 0.17 at 3.6 eV, 0.73 at 5.9 eV, 0.61 at 7.0 eV and 1.6 at 8.7 eV.", "The remaining notes are on the crystal's structure and ground state.", "The crystal lies 7 meV per atom above another structure of this formula, a measured one (COD 1530419) in space group Cc too but with its atoms arranged differently.", "The magnetic order is undecided, since the lowest states are too close to rank with confidence.", "The gap depends on the order: in r²SCAN+U and on the same k-points, another state, with opposed spins and no net moment, has a gap that is 0.08 eV wider."]}, "run_times": {"this_property": ["HSE06 single point with band energies (26 atoms, 30 k-points, bands at 9 k-points, spin-polarised): 1.7 min on 16 vCPUs (AMD EPYC).", "r²SCAN+U single point with independent-particle optics (26 atoms, 144 k-points, 167 bands, k·p interpolation between the k-points, spin-polarised): 2.1 min on 16 vCPUs (AMD EPYC).", "r²SCAN+U single point with independent-particle optics (26 atoms, 144 k-points, 1 k-point for the optics, 46 empty bands, spin-polarised): 2.5 min on 16 vCPUs (AMD EPYC).", "Together these used 1.7 vCPU-hours."]}}